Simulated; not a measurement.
{"material": "amorphous La₃₀Zr₂₉Al₂₄Hf₁₇ oxide", "family": "optical oxide films and glasses", "design": {"base": "Al", "second": "Hf", "second_percent": 17, "third": "Zr", "third_percent": 29, "fourth": "La", "fourth_percent": 30}, "nominal_atomic_percent": {"Al": 8.79, "Hf": 6.23, "La": 10.99, "O": 63.37, "Zr": 10.62}, "method": "The learned potential PET-MAD-S 1.6 cooled 6 melts of about 101 atoms (starting temperature 3800 to 4500 K) at 84 to 98 K/ps, with its pressure corrected to DFT's, to 45% of their starting temperature, and then to 300 K in a few ps. r²SCAN+rVV10 then relaxed each glass's atoms and volume at 0 K. Springs kept the hot anions from pairing. So fast a quench leaves more disorder than a real glass has, and the composition may really crystallise or unmix. VASP then calculated the cells in r²SCAN+rVV10 at one k-point, without spin. A cell counts as relaxed if no force is over 0.15 eV/Å. A learned potential proposes how the ions follow a strain or a field, and directions in which it slides are pinned. That can leave one cell's modulus a fifth too high. The moduli are Voigt's averages, an upper bound. Neighbours are counted within 1.32 times the cation's usual distance to its three nearest anions, and their means are over the cations. The mean bond length averages each kind of bond's median. The formation energy is from the elements' crystals and molecules, whose runs had their own cutoff and k-meshes, with no correction. The electrons' responses are plain r²SCAN's. The spectrum is of independent electrons on a finer mesh, with the empty bands raised by HSE06's shift. Tauc's line is fitted where α is 30,000 to 200,000 per cm, and no gap is given where it ends well below the cells' lowest transitions. The index is at 633 nm, from ε∞ in a finite field, with that spectrum's dispersion.", "check_against_measurements": {"summary": "Against measurements on dense films and bulk glasses of oxides and oxynitrides, this method's mean error, and its root-mean-square error in a change, were: density 1% low and 5% (45 cases); Young's modulus 18% low and 21% (29 cases); index 1% high and 3% (34 cases); dielectric constant κ 3% low and 37% (76 cases); Tauc gap 13% low and 23% (31 cases, and 1 with no value). Over amorphous materials of all sorts, they were 1% high and 2% for 50 bond lengths, and 1% high and 13% for 53 coordination numbers. No formation energy or thermal conductivity was compared.", "properties": {"density": {"bar": "met", "least_change_taken_as_resolved": "12%"}, "Young's modulus": {"bar": "missed, with an error in a change of 21% (23% among films), against a bar of 11% and 64% for predicting no change", "least_change_taken_as_resolved": "26%"}, "refractive index": {"bar": "missed, with an error in a change of 4.1% among films, against a bar of 3.5% and 19% for predicting no change", "least_change_taken_as_resolved": "7%"}, "dielectric constant κ": {"bar": "missed, with an error in a change of 37% (45% among films), against a bar of 15% and 90% for predicting no change", "least_change_taken_as_resolved": "57%"}, "Tauc gap": {"bar": "missed, with an error in a change of 23%, against a bar of 9% and 39% for predicting no change", "least_change_taken_as_resolved": "26%"}, "mean bond length": {"bar": "missed, with an error in a change of 2.7% among films, against a bar of 2% and 22% for predicting no change", "least_change_taken_as_resolved": "4%"}, "mean coordination number": {"bar": "missed, with an error in a change of 13% (15% among films), against a bar of 10% and 69% for predicting no change", "least_change_taken_as_resolved": "17%"}}}, "known_limit": "In the comparison with measurements, five of nine films with much La or Zr had a calculated κ of 1.6 to 1.8 times the measured one, though two of LaLuO₃ had a third too little. So a rise in κ that comes from adding either may not be real.", "density_g_per_cm3": {"mean": 5.976, "standard_error": 0.053, "cells": 6}, "youngs_modulus_gpa": {"mean": 125.056, "standard_error": 5.115, "cells": 5}, "refractive_index": {"mean": 2.022, "standard_error": 0.006, "cells": 4}, "static_dielectric_constant": {"mean": 20.166, "standard_error": 1.041, "cells": 4}, "tauc_gap_ev": {"mean": 5.409, "standard_error": 0.024, "cells": 4}, "mean_coordination": {"mean": 6.126, "standard_error": 0.06, "cells": 6}, "mean_bond_length_angstrom": {"mean": 2.203, "standard_error": 0.005, "cells": 6}, "formation_energy_ev_per_atom": {"mean": -3.625, "standard_error": 0.007, "cells": 6}, "reuss_lower_bound_on_youngs_modulus_gpa": 117.843, "neighbours": {"Al": {"O": {"number": 4.407, "median_distance_angstrom": 1.787}}, "Hf": {"O": {"number": 6.237, "median_distance_angstrom": 2.097}}, "La": {"O": {"number": 7.47, "median_distance_angstrom": 2.523}}, "O": {"Al": {"number": 0.62, "median_distance_angstrom": 1.787}, "Hf": {"number": 0.617, "median_distance_angstrom": 2.097}, "La": {"number": 1.284, "median_distance_angstrom": 2.523}, "Zr": {"number": 1.021, "median_distance_angstrom": 2.117}}, "Zr": {"O": {"number": 6.125, "median_distance_angstrom": 2.117}}}, "spectrum": {"note": "Near and below the gap it includes the defect states that so fast a quench leaves.", "photon_energy_ev": [4.4, 4.9, 5.4, 5.9, 6.4, 6.9, 7.4, 7.9, 8.4], "epsilon_2": [0.0, 0.0, 0.025, 0.36, 1.34, 2.951, 4.065, 4.452, 4.697]}, "notes_on_the_results": {"remarks": ["Cell 3 gave no elastic constants. They came out unstable, which this method's noise can cause.", "HSE06's highest filled and lowest empty levels at Γ, which may be a defect's, lie 5.37, 5.34, 5.31, 5.40 eV apart in the cells. It puts the six levels on each side of the gap 1.15 eV further apart, on average, than r²SCAN does.", "Tauc's line is fitted to the cells' mean r²SCAN spectrum of independent electrons, raised by that much, where α is 30,000 to 200,000 cm⁻¹. α first reaches 10,000 cm⁻¹ at 5.60 eV and 100,000 cm⁻¹ at 6.20 eV.", "The cells' own indices are 2.004, 2.031, 2.026, 2.029, and those cells' mean density is 5.998 g/cm³."]}, "run_times": ["melt and quench on the learned potential PET-MAD-S 1.6 (with VASP's single points, to correct its pressure), 6 runs (98 to 104 atoms): 3,465 to 9,200 s each on 4 vCPUs (AMD EPYC, Intel Xeon).", "r²SCAN+rVV10 relaxation in VASP, 6 runs (98 to 104 atoms): 365 to 1,263 s each on 16 vCPUs (AMD EPYC, Intel Xeon).", "r²SCAN response to a field in VASP, 4 runs (98 to 104 atoms): 1,798 to 3,236 s each on 16 vCPUs (AMD EPYC, Intel Xeon).", "r²SCAN+rVV10 force constants in VASP, 4 runs (98 to 104 atoms): 718 to 1,515 s each on 16 vCPUs (AMD EPYC, Intel Xeon).", "r²SCAN+rVV10 elastic constants in VASP, 5 runs (98 to 104 atoms): 1,269 to 2,293 s each on 16 vCPUs (AMD EPYC, Intel Xeon).", "HSE06 levels in VASP, 4 runs (98 to 104 atoms): 253 to 560 s each on 16 vCPUs (AMD EPYC, Intel Xeon).", "r²SCAN optical spectrum in VASP, 4 runs (98 to 104 atoms): 790 to 1,367 s each on 16 vCPUs (AMD EPYC, Intel Xeon).", "r²SCAN+rVV10 elastic constants in VASP, with no result: 1,083 s on 16 vCPUs (Intel Xeon)."]}